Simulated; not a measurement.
{"formula": "RuSi4P4", "space_group": "P1", "property": "point defect", "of": {"defect": "Ge on P's site", "site": ["P", "1a", 0.3425, 0.2297, 0.7592]}, "method": {"name": "HSE06 supercell at one k-point, with the atoms held where r²SCAN left them after a search in PBEsol, and corrected for its size", "program": "VASP 6.6.1, with our DFT code for the band gap and the permittivities, and pydefect 0.10.1 for the correction", "known_error": "Only two deep acceptors' levels were checked, which were 0.06 and 0.13 eV deeper than measured."}, "notes": ["Only the nearest neighbours are listed, so longer bonds may be left out.", "The remaining notes are on the crystal's structure and ground state.", "The gap in r²SCAN is typically 20 to 30% too narrow, by our tests."], "caution": "Some of these results are doubtful; see the notes after them.", "values": {"host_band_gap_eV": 2.24, "stable_charges": [0, -1], "further_charges_may_be_stable": true, "transition_levels": [{"charges": "0/-1", "above_valence_band_eV": null, "below_conduction_band_eV": null}]}, "structure": {"cell": {"a": 4.952, "b": 5.652, "c": 6.181, "alpha": 85.5, "beta": 68.24, "gamma": 70.65}, "sites": [["Ru", "1a", 0, 0, 0], ["Si", "1a", 0.2375, 0.3455, 0.4333], ["Si", "1a", 0.3599, 0.5967, 0.8812], ["Si", "1a", 0.6713, 0.777, 0.2267], ["Si", "1a", 0.845, 0.974, 0.6902], ["P", "1a", 0.1609, 0.0181, 0.3199], ["P", "1a", 0.3425, 0.2297, 0.7592], ["P", "1a", 0.6209, 0.4132, 0.1237], ["P", "1a", 0.7677, 0.6447, 0.5643]], "relaxed_in": "r²SCAN", "starting_structure": "a calculated one from the Materials Project"}, "ground_state": {"method": "r²SCAN", "program": "our DFT code", "energy_above_hull_meV_per_atom": 0, "magnetic_order": "none"}, "notes_on_the_results": {"notes": ["Charges from +1 to −1 were calculated, in a supercell of 54 atoms whose images lie 9.6 Å apart. There, at one mean-value k-point, away from Γ, VASP relaxed twelve defect structures with PBEsol, and then, with r²SCAN, the best at each charge that the defect held. A relaxation stops, often at its first step in the second functional, once it is predicted to gain under 4 meV more in the first or 8 meV in the second, and that gain is counted. One that runs out of steps may have up to 50 meV left. The size correction (after Kumagai and Oba) uses a static permittivity of 15.4 to 17.8 by axis. Of three sites it is on the one that is lowest at a charge of −1, by 0.21 and 0.29 eV in PBEsol. Its other charges were started only there, and on another site its levels may differ. Of the four sites that P has, only three were calculated.", "VASP then ran HSE06 on three of the defect's structures and on the perfect cell, with the atoms held. Those are the states that were stable in r²SCAN or might become so, and the hybrid hasn't tested any other charge. The valence-band top is the perfect cell's highest level, moved by r²SCAN's step from its k-point to the true top, and the gap of 2.2 eV is HSE06's by our DFT code.", "A carrier is widely spread in the hybrid. In so small a cell its exchange with itself and the size correction then make its level too deep, so that isn't settled. In our tests such acceptors came out 0.15 to 0.35 eV deeper than measured.", "A charge of +1 isn't counted, since its last carriers may belong to the host, and stay near the defect only in so small a cell. But it may be a real state of the defect.", "As the Fermi level rises through the gap, the defect's charge seems to go from +1 to 0, then −1. (+1/0) isn't settled, and came out 0.28 eV above the valence-band top and 1.96 eV below the conduction-band bottom. (0/−1) isn't settled, and came out 0.41 eV above the valence-band top and 1.83 eV below the conduction-band bottom.", "Counting from the valence-band top, the study from r²SCAN's energies, in the same gap, has (+1/−1) at 0.49 eV. Not all of that study's levels are settled.", "At a charge of −1, it has 3 Si at 2.34 to 2.39 Å and 1 Ru at 2.53 Å, where P had 3 Si at 2.26 to 2.32 Å and 1 Ru at 2.46 Å. At a charge of 0, with one unpaired electron and 36% of the atoms' spin on one Ru and one Ge, it has 3 Si at 2.34 to 2.41 Å and 1 Ru at 2.53 Å, where P had 3 Si at 2.26 to 2.32 Å and 1 Ru at 2.46 Å. At a charge of +1, it has 3 Si at 2.36 to 2.75 Å and 1 Ru at 2.39 Å, where P had 3 Si at 2.26 to 2.32 Å and 1 Ru at 2.46 Å.", "At a charge of 0 a carrier has a wide orbital, which in so small a cell gains up to 0.14 eV too much by exchange with itself, so it may be bound that much less."]}, "run_times": {"this_property": ["Our DFT code, r²SCAN single point (9 atoms, 75 k-points): 9 s on 4 vCPUs (AMD EPYC).", "Our DFT code, HSE06 single point with band energies (9 atoms, 75 k-points, bands at 9 k-points): 2.1 min on 16 vCPUs (AMD EPYC).", "Our DFT code, r²SCAN single point with band energies (9 atoms, 150 k-points, bands at 4 k-points): 15 s on 4 vCPUs (AMD EPYC).", "Our DFT code, r²SCAN DFPT Γ-point phonons, permittivity and Born charges with their ground state (9 atoms, 120 k-points, further k-points of its own for the field's response): 59 s on 16 vCPUs (AMD EPYC).", "pydefect, finite-size charge corrections, 14 runs: 2 to 3 s each on 4 vCPUs (Intel Xeon), summing to 33 s.", "Its runs, timed or not, include those on the perfect crystal, and the semilocal search for the defect's structures."]}}